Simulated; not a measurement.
{"formula": "HfNb2C3", "space_group": "P-3m1", "property": "optical response and colour of a metal", "method": {"name": "r²SCAN", "program": "dft", "known_error": "In our tests on 21 metals, its reflectance near 633 nm missed the measured one by 4 percentage points in the median, but by 19 to 28 in copper, TiN and AuAl₂, and in an earlier test by 38 in VN."}, "notes": ["The spectrum is that of independent particles, without local fields or spin–orbit coupling. The free electrons' damping isn't calculated, but taken as 0.1 eV. The transitions between bands are smeared by 0.1 eV, and their lifetimes, which would smooth peaks and dips, are left out.", "A reflectance is a flat surface's at normal incidence, and the colour is that of its mirror reflection in daylight. They and ε are means over polarisations. The film is free-standing and has that mean ε, and the sunlight is AM1.5G. The sphere is far smaller than the wavelength, and a value for a range is a mean over photon energy. The dip is the lowest clear local minimum from 390 to 750 nm, and its place is only rough.", "The lowest plasmon is taken as the first energy at which ε₁ rises through zero with an ε₂ under 2, or under 5 if that zero is sharp. The strongest peak of energy loss can lie far higher. Over 8 eV ε₁ often grazes zero, so the plasmon can be many eV wide, and another zero could have counted. Its energy hasn't been tested against measurement."], "structure": {"cell": {"a": 3.206, "c": 7.841}, "sites": [["Hf", "1a", 0, 0, 0], ["Nb", "2d", "1/3", "2/3", 0.3399], ["C", "1b", 0, 0, 0.5], ["C", "2d", "1/3", "2/3", 0.828]], "relaxed_in": "r²SCAN", "starting_structure": "a calculated one from the Open Quantum Materials Database"}, "values": {"unscreened_plasma_energy_of_free_electrons_eV": 5.36, "least_unscreened_plasma_energy_over_polarisations_eV": 4.82, "polarisation_of_plasmon_and_onset": "across c", "lowest_plasmon_eV": 22.53, "interband_onset_eV": null, "reflectance_percent": {"450 nm": 33, "550 nm": 31, "633 nm": 41, "650 nm": 44}, "permittivity_at_633_nm": {"ε1": -0.58, "ε2": 8.6}, "dip_in_reflectance": {"wavelength_nm": 520, "reflectance_percent": 31}, "interband_ε2": {"0.5 eV": 36, "0.75 eV": 55, "1 eV": 26, "1.25 eV": 19, "1.5 eV": 12, "2 eV": 8.0, "3 eV": 9.0, "5 eV": 12}, "plasmonic_quality_−ε1/ε2_at_633_nm": 0.07, "colour_CIELAB": {"L*": 64, "a*": 8, "b*": 0, "C*": 8}, "sunlight_absorbed_by_an_opaque_piece_percent": 46, "daylight_through_a_10_nm_film_percent": 49, "width_of_hyperbolic_range_eV": 0.0, "absorption_of_a_small_sphere_in_water_um2_per_um3": {"400 to 700 nm": 16, "700 to 1350 nm": 8.0}, "mean_interband_ε2_from_800_to_2500_nm": 30}, "ground_state": {"method": "r²SCAN", "program": "dft", "energy_above_hull_meV_per_atom": 0, "magnetic_order": "none"}, "notes_on_the_results": {"notes": ["The free electrons' plasma energy is 5.36 eV (5.6 across c and 4.8 along c). The plasmon is given for light polarised across c, where the crystal conducts best. That polarisation's ε₁ first rises through zero at 2.00 eV, but with an ε₂ of 7.1 that is too damped to count as a plasmon. The lowest zero that is sharp, or has little loss, is the plasmon at 22.53 eV.", "Up to 8 eV, the mean ε₂ of the transitions between bands has local peaks of 57 at 0.7 eV and 19 at 3.9 eV. For light polarised across c, the ε₂ of the transitions between bands is already over 1 at 0.3 eV, the lowest energy that is looked at, so no onset is given. A clear window, in which it stays under 1 just above the plasmon, is looked for only where the plasmon lies under 5 eV.", "At 633 nm, depending on the polarisation, it reflects 39% across c and 44% along c, a contrast of 5 points.", "Between 0.5 and 5 eV, a small sphere of it in water absorbs with its most prominent peak at 1.94 eV, where its cross-section for each volume is 23 μm² per μm³ and ε is −1.1 + 7.5i for the polarisation that absorbs most. By 5 eV that cross-section has risen further, to 43. The sphere's plasmon needs ε₁ near −3.5 and a small ε₂.", "From 5.72 eV to 6.01 eV, ε₁ is negative for one polarisation and positive for another, and that is the widest of several such stretches. But to count as hyperbolic it has to be larger in size than ε₂ in both, and no such range is 0.05 eV wide. Within that stretch it comes nearest at 5.88 eV, where ε is −0.33 + 9.9i across c and 0.69 + 11i along c."]}, "run_times": {"this_property": ["r²SCAN single point with independent-particle optics (6 atoms, 1,125 k-points, 39 empty bands): 6.8 min on 4 vCPUs (AMD EPYC)."]}}